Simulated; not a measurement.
{"formula": "MnCrF4", "space_group": "P2_1/c", "property": "Bader charges", "method": {"name": "r²SCAN+U (U = 1.7 eV on Mn and 1 eV on Cr), with Bader's analysis of the density", "program": "our DFT code", "known_error": "In our tests on over 100 crystals, our DFT code's and VASP's mean charges of an element differed by 0.01 e in the median, and by about 0.3 e at most, in perchlorates, where our DFT code's match a calculation with all the electrons."}, "notes": ["A Bader charge is not an oxidation state: in a salt it's usually smaller, and in an alloy it also counts how the atoms share the space.", "Our own script averages the atoms' charges, and gives any maximum of the density on a bond between two like atoms of a non-metal or metalloid to those atoms.", "The remaining notes are on the crystal's structure and ground state.", "In our tests on five chlorides and bromides, the gap in r²SCAN with a U was up to 1.5 eV too narrow. We have tested no fluoride, whose gap may be several eV too narrow.", "r²SCAN+U can choose the wrong magnetic order, or give one to a crystal that really has none."], "caution": "The crystal's structure or ground state is in some doubt; see the notes after the results.", "values": {"mean_charges_e": {"Mn": 1.67, "Cr": 1.61, "F": -0.82}, "mean_basin_volumes_Å3": {"Mn": 10.2, "Cr": 10.9, "F": 14.3}}, "structure": {"cell": {"a": 5.697, "b": 4.83, "c": 6.037, "beta": 109.39}, "sites": [["Mn", "2a", 0, 0, 0], ["Cr", "2d", 0.5, 0, 0.5], ["F", "4e", 0.1633, 0.186, 0.3437], ["F", "4e", 0.3364, 0.7068, 0.6189]], "relaxed_in": "r²SCAN+U (U = 1.7 eV on Mn and 1 eV on Cr)", "starting_structure": "a calculated one from the Alexandria database"}, "ground_state": {"method": "r²SCAN+U", "program": "our DFT code", "energy_above_hull_meV_per_atom": 15, "magnetic_order": "antiferromagnetic"}, "notes_on_the_results": {"notes": ["The remaining notes are on the crystal's structure and ground state.", "The lowest calculated mixture of competing phases rests on the fitted energy of Cr, with which that metal's compounds are usually off by 0.1 eV for each of its atoms, and seldom by over 0.3. Alloys and other metal-rich compounds of Cr are left out in r²SCAN+U, and one of them might lower the mixture."]}, "run_times": {"this_property": ["Our DFT code, r²SCAN+U single point with Bader charges (12 atoms, 240 k-points, spin-polarised): 48 s on 16 vCPUs (AMD EPYC)."]}}